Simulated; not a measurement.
{"formula": "Ca2Rh2ZnAl", "space_group": "Ibam", "property": "optical response and colour of a metal", "method": {"name": "r²SCAN", "program": "dft", "known_error": "In our tests on 21 metals, its reflectance near 633 nm missed the measured one by 4 percentage points in the median, but by 19 to 28 in copper, TiN and AuAl₂, and in an earlier test by 38 in VN."}, "notes": ["The spectrum is that of independent particles, without local fields or spin–orbit coupling. The free electrons' damping isn't calculated, but taken as 0.1 eV. The transitions between bands are smeared by 0.1 eV, and their lifetimes, which would smooth peaks and dips, are left out.", "A reflectance is a flat surface's at normal incidence, and the colour is that of its mirror reflection in daylight. They and ε are means over polarisations. The film is free-standing and has that mean ε, and the sunlight is AM1.5G. The sphere is far smaller than the wavelength, and a value for a range is a mean over photon energy.", "The lowest plasmon is taken as the first energy at which ε₁ rises through zero with an ε₂ under 2, or under 5 if that zero is sharp. The strongest peak of energy loss can lie far higher. Over 8 eV ε₁ often grazes zero, so the plasmon can be many eV wide, and another zero could have counted. Its energy hasn't been tested against measurement."], "structure": {"cell": {"a": 5.822, "b": 14.155, "c": 5.831}, "sites": [["Ca", "8j", 0.2412, 0.1706, 0], ["Rh", "8j", 0.2331, 0.3972, 0], ["Zn", "4a", 0, 0, 0.25], ["Al", "4b", 0.5, 0, 0.25]], "relaxed_in": "r²SCAN", "starting_structure": "a calculated one from the Alexandria database"}, "values": {"unscreened_plasma_energy_of_free_electrons_eV": 4.43, "least_unscreened_plasma_energy_over_polarisations_eV": 2.94, "polarisation_of_plasmon_and_onset": "along c", "lowest_plasmon_eV": 11.46, "interband_onset_eV": null, "reflectance_percent": {"450 nm": 56, "550 nm": 57, "633 nm": 60, "650 nm": 61}, "permittivity_at_633_nm": {"ε1": -6.8, "ε2": 14}, "interband_ε2": {"0.5 eV": 32, "0.75 eV": 53, "1 eV": 52, "1.25 eV": 31, "1.5 eV": 21, "2 eV": 14, "3 eV": 8.9, "5 eV": 3.3}, "plasmonic_quality_−ε1/ε2_at_633_nm": 0.48, "colour_CIELAB": {"L*": 80, "a*": 2, "b*": 1, "C*": 2}, "sunlight_absorbed_by_an_opaque_piece_percent": 35, "daylight_through_a_10_nm_film_percent": 32, "width_of_hyperbolic_range_eV": 0.0, "absorption_of_a_small_sphere_in_water_um2_per_um3": {"400 to 700 nm": 23, "700 to 1350 nm": 4.4}, "mean_interband_ε2_from_800_to_2500_nm": 40}, "ground_state": {"method": "r²SCAN", "program": "dft", "energy_above_hull_meV_per_atom": 86, "magnetic_order": "none"}, "notes_on_the_results": {"notes": ["The free electrons' plasma energy is 4.43 eV (5.0 along a, 2.9 along b and 5.0 along c). The plasmon is given for light polarised along c, where the crystal conducts best. That polarisation's ε₁ first rises through zero at 6.38 eV, but with an ε₂ of 2.5 that is too damped to count as a plasmon. With such a loss a zero counts only if its width is under a fifth of its energy, and this one's width is 2.67 eV. The lowest zero that is sharp, or has little loss, is the plasmon at 11.46 eV.", "Up to 8 eV, the mean ε₂ of the transitions between bands has a local peak of 63 at 0.9 eV. For light polarised along c, the ε₂ of the transitions between bands is already over 1 at 0.3 eV, the lowest energy that is looked at, so no onset is given. A clear window, in which it stays under 1 just above the plasmon, is looked for only where the plasmon lies under 5 eV.", "At 633 nm, depending on the polarisation, it reflects 60% along a, 58% along b and 62% along c, a contrast of 4 points.", "The absorption of a small sphere of it in water has no strong, clear peak between 0.5 and 5 eV, but rises to 119 μm² per μm³ by 5 eV. The sphere's plasmon needs ε₁ near −3.5 and a small ε₂.", "From 0.42 eV to 1.21 eV, ε₁ is negative for one polarisation and positive for another, and that is the widest of several such stretches. But to count as hyperbolic it has to be larger in size than ε₂ in both, and no such range is 0.05 eV wide. Within that stretch it comes nearest at 0.56 eV, where ε is −34 + 52i along a, 20 + 33i along b and −33 + 53i along c."]}, "run_times": {"this_property": ["r²SCAN single point with independent-particle optics (12 atoms, 243 k-points, 181 bands, k·p interpolation between the k-points): 3.2 min on 4 vCPUs (AMD EPYC)."]}}